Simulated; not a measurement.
{"reaction": "[Sr(C₂H₅O₇P₂)(H₂O)₇]⁻ ⇌ [Sr(C₂H₄O₇P₂)(H₂O)₅]²⁻ + 2 H₂O + H⁺", "what": "Loss of a proton from Sr(II) with 1 × 1-hydroxyethane-1,1-diphosphonate, at a net charge of −1", "ligand": {"name": "1-hydroxyethane-1,1-diphosphonate", "as_a_neutral_molecule": "C₂H₈O₇P₂", "SMILES_without_its_movable_protons,_and_with_its_donors_numbered": "[O-:1]P([O-:2])(=[O:3])C(C)([O-:7])P([O-:4])([O-:5])=[O:6]"}, "about": "An equilibrium in water at 25 °C and infinite dilution, of the sort that decides what wet etches, cleans and polishes dissolve and keep in solution. A complex here has one central atom, and is given in its lowest form found, with whatever number of bound waters that has. Ions and ligands are crossed to fill series, so many of these species would really precipitate, polymerise or react further, or form too slowly to be seen, and none of that is considered.", "series": ["Loss of a proton from M(II) with 1 × 1-hydroxyethane-1,1-diphosphonate, at a net charge of −1", "Loss of a proton from Sr(II) with 1 × L, at a net charge of −1", "Loss of a proton from Sr(II) with n × 1-hydroxyethane-1,1-diphosphonate, at a net charge of +1 − 2n", "Loss of a proton from Sr(II) with 1 × 1-hydroxyethane-1,1-diphosphonate, at a net charge of q"], "method": {"solvent": "There are two models of the water, both inside a continuum. The fuller one gives each solute 12 explicit outer waters, beyond any that are bound to its centre. The other has no outer waters. The continuum has no hydrogen bonds, and hydrates small or highly charged ions too weakly, so without outer waters a reaction that neutralises charge is often too favourable by many powers of ten.", "structures": "The learned potential OrbMol-v2, with a cheap continuum and corrections from DFT, searched the number of bound waters, the donors, the protons' places, the shape and the conformation. The lowest forms were then relaxed in B3LYP-D4 by PySCF, in C-PCM water with SMD's radii, with def2-SVP on H to F, def2-TZVP on heavier atoms (less the main groups' f functions), and diffuse functions on N, chalcogens and halogens. They were ranked by their free energy in ωB97M-V, the main method, less 8 kJ/mol for each bound water, which is our estimate of its gain from outer waters. The lowest was given outer waters, as were any close second and any likely form with one or two more bound waters, which may last only among outer ones. The lowest of those was then taken, by that method and the potential's vibrations, or by DFT's own where those were in doubt. It's used in every method. The model with no outer waters uses the form from which that cluster was begun, which needn't be its own lowest. Except under its clusters, a species is described below as it is with no outer waters.", "outer_waters": "The learned potential searched about 250 arrangements of the outer waters on that form, and B3LYP-D4 relaxed the whole of the likeliest cluster in which the solute keeps its protons and ligands. Its vibrations are from one-sided differences of DFT's forces, less the potential's estimate of their anharmonic error. A solute X has the chemical potential of X(H₂O)₁₂, less that of (H₂O)₁₂ at a twelfth of the liquid's concentration. One minimum so stands for the liquid's many arrangements. Bound waters may come off as it relaxes, which leaves more than 12 outer ones, and those further ones are subtracted at water's own chemical potential. The solute's conformation isn't searched again among the waters, so it may keep an inner hydrogen bond that they would really open. A free ligand, or an ion with only water's ligands, usually has the mean of two or three independent searches. Any CCSD(T) value with outer waters is ωB97M-V's, plus what CCSD(T) changes in the reaction without them, in which each proton is for this counted as H₃O⁺ less H₂O. There is none if a species has another form among the waters.", "free_energies": "All methods share the terms for nuclear motion: a rigid rotor with B3LYP-D4's unscaled harmonic vibrations, from differences of its forces, with Grimme's free-rotor entropy for modes under about 100 cm⁻¹. Small imaginary wavenumbers, which waters' nearly free turns often give, count as real. The terms include the spin's multiplicity and the symmetry number, which for a complex and its clusters is that of its donors on the nearest ideal polyhedron, halved if it's chiral and its ligand isn't. A linear complex has the whole molecule's, if that is larger. Other forms, conformers and orbital degeneracy aren't counted. Solutes are at 1 mol/L, and water is the pure liquid.", "energies": "Final energies are single points by PySCF, in the def2-TZVPD basis with density fitting, in SMD's continuum of water at 25 °C, with SMD18's radii for Br and I and at least 2 Å for each metal. Elements past Kr have def2's scalar-relativistic core potentials, and there is no other relativity, no spin–orbit coupling and no counterpoise correction. The second continuum is C-PCM, with 1.2 times the van der Waals radii (1.32 Å for H, and at least 2.4 Å for metals) and no surface tensions. The values in a vacuum are on the same structures. There most ions with two or more negative charges don't bind their last electrons, which only the basis holds in.", "water": "With outer waters, a water molecule's chemical potential is the step from (H₂O)₁₂ to (H₂O)₁₃, by the means of about 16 searches of each. Without them, it's that of one molecule in the continuum, at 55.34 mol/L.", "protons": "With outer waters, the proton's chemical potential is calculated, as the step from (H₂O)₁₂ to H⁺(H₂O)₁₂. Without them it isn't calculated: its hydration free energy is −1112.5 kJ/mol, which Tissandier and colleagues derived from measurements (as given by Kelly, Cramer and Truhlar, J. Phys. Chem. B 111, 408).", "properties": "Charges, spins and Wiberg's bond orders are of ωB97M-V's orbitals in SMD, in intrinsic atomic orbitals that are built on the free atoms' Hartree–Fock orbitals. The frontier levels are that calculation's too, where the lowest empty one is often a diffuse state, and the dipole is about the centre of mass.", "tests": "Of 464 species that were searched again with twice the starts, 13 came out over 14 kJ/mol lower with outer waters, which is 2.5 powers of ten in a constant, and 13 as much higher. The largest fall was 25 kJ/mol. Of 925 searches of outer waters on ions that had several, 1 ended over 25 kJ/mol above their middle one, or the lower of two. Such a stray is left out, but wouldn't be noticed in a complex with a ligand, which nearly always has only one. In 189 reactions with no outer waters, ωB97M-V/def2-QZVPPD was 2.9 kJ/mol from the main method on average (4.2% of their free energies' mean size). In 189 reactions with no outer waters, ωB97M-V by Psi4 was 0.9 kJ/mol from the main method on average (1.3% of their free energies' mean size).", "runs": "The runs below include those on rival forms, whose warnings needn't apply to the forms that are used."}, "results": [{"model": "with 12 outer waters", "equation": "[Sr(C₂H₅O₇P₂)(H₂O)₇]⁻ ⇌ [Sr(C₂H₄O₇P₂)(H₂O)₅]²⁻ + 2 H₂O + H⁺", "known_error": "Against 183 pKa values of complexes and oxoacids that were measured, or follow from measured constants, ωB97M-V's values with 12 outer waters were 1.6 powers of ten off on average (26% of their mean size), with a mean error of −0.3. The other methods' average misses were: PBE0-D3(BJ) 2.2, r²SCAN-D4 2.6, CCSD(T) 2.1 (on 81). Between like-charged cases that differ only in the ion or the ligand, the 1548 changes were off by 55% of their measured mean size, and 90% of the 1221 of a power of ten or more had the right sign. Within one oxidation state, the 563 changes were off by 80% of their measured mean size, and 85% of the 362 of a power of ten or more had the right sign. The check of ωB97M-V, whose marks were 2 powers of ten, 50% and 85%, was missed. For the 29 with this case's charges, the mean error was +0.0, with a standard deviation of 1.6. For the 4 with this ion, the mean error was +0.3. For the 4 with this ligand, the mean error was +0.4.", "scatter": "Independent searches of one solute's outer waters scatter by about 6 kJ/mol, which here is a standard deviation of about 1.4 in the value.", "pKa": {"ωB97M-V": 3.6, "PBE0-D3(BJ)": 2.5, "r²SCAN-D4": 1.7}, "agreement": "The 3 methods agree in sign, and span 1.9, or 53% of ωB97M-V's value. They share the structures and the model of the water, whose errors aren't in that spread."}, {"model": "with no outer waters", "equation": "[Sr(C₂H₅O₇P₂)(H₂O)₇]⁻ ⇌ [Sr(C₂H₄O₇P₂)(H₂O)₅]²⁻ + 2 H₂O + H⁺", "known_error": "Against 184 pKa values of complexes and oxoacids that were measured, or follow from measured constants, ωB97M-V's values with no outer waters were 3.7 powers of ten off on average (61% of their mean size), with a mean error of −1.6. The other methods' average misses were: PBE0-D3(BJ) 3.7, r²SCAN-D4 3.6, LC-ωPBE-D3(BJ) 3.8, CCSD(T) 4.3 (on 98). Between like-charged cases that differ only in the ion or the ligand, the 1583 changes were off by 91% of their measured mean size, and 87% of the 1256 of a power of ten or more had the right sign. Within one oxidation state, the 564 changes were off by 118% of their measured mean size, and 85% of the 363 of a power of ten or more had the right sign. The check of ωB97M-V, whose marks were 2 powers of ten, 50% and 85%, was missed. For the 29 with this case's charges, the mean error was +2.8, with a standard deviation of 2.9. For the 4 with this ion, the mean error was −0.3. For the 4 with this ligand, the mean error was +0.4.", "pKa": {"ωB97M-V": 9.4, "PBE0-D3(BJ)": 14.2, "r²SCAN-D4": 13.1, "LC-ωPBE-D3(BJ)": 11.8}, "agreement": "The 4 methods agree in sign, and span 4.8, or 51% of ωB97M-V's value. They share the structures and the model of the water, whose errors aren't in that spread.", "in_another_continuum": {"ωB97M-V in C-PCM": 17.3}}], "free_energy's_parts_kJ_per_mol": {"ωB97M-V energy in a vacuum": 1979.4, "ωB97M-V SMD solvation": -693.1, "the protons' cited hydration": -1112.5, "B3LYP-D4 nuclear motion, with spin and symmetry": -120.2, "total with no outer waters": 53.6, "ωB97M-V change to the model with outer waters": -33.1, "total with 12 outer waters": 20.4}, "species": [{"species": "[Sr(C₂H₅O₇P₂)(H₂O)₇]⁻", "spin": "singlet", "coordination_number": 8, "shape": "dodecahedral", "bonds_to_the_centre": [{"donor": "phosphoryl O of C₂H₅O₇P₂", "B3LYP-D4_lengths_Å": [2.517], "ωB97M-V_bond_orders": [0.07]}, {"donor": "H₂O", "B3LYP-D4_lengths_Å": [2.604, 2.607, 2.618, 2.648, 2.649, 2.665, 2.847], "ωB97M-V_bond_orders": [0.05, 0.05, 0.05, 0.05, 0.05, 0.04, 0.03]}], "ωB97M-V_charges_e": {"Sr": 1.78, "C₂H₅O₇P₂": -2.62, "H₂O, on average": -0.02}, "the_ligands'_movable_protons_are_on": {"phosphoryl O": 1, "alcohol O": 1}, "most_positive_proton": {"on": "O", "ωB97M-V_charge_e": 0.424, "B3LYP-D4_bond_length_Å": 0.97}, "ωB97M-V_levels_eV": {"highest filled": -9.45, "lowest empty": 0.454}, "ωB97M-V_dipole_D": 38.36, "ωB97M-V_SMD_solvation_energy_kJ_per_mol": -579.4, "B3LYP-D4_zero_point_energy_kJ_per_mol": 694.9, "symmetry_number": 1, "searched": {"relaxations by the learned potential": 308, "constitutions ranked by DFT": 26, "forms that DFT began to relax": 7}, "B3LYP-D4_harmonic_wavenumbers_cm⁻¹": "23 41 46 53 56 61 68 73 79 84 89 91 97 101 111 121 124 131 146 161 170 173 177 184 194 199 202 212 217 228 229 234 244 254 262 276 281 286 292 302 307 315 328 339 347 351 361 382 393 427 459 464 489 506 515 520 532 547 605 626 684 769 779 801 823 841 862 889 907 950 1012 1028 1071 1085 1104 1140 1153 1258 1349 1377 1436 1444 1569 1573 1576 1577 1605 1612 1683 3033 3099 3111 3144 3208 3261 3361 3392 3545 3571 3767 3770 3770 3821 3823 3824 3845 3848 3851", "B3LYP-D4_atoms_Å": "Sr 0.000 0.000 0.000; O -1.953 2.318 5.226; P -1.228 1.616 4.115; O -2.272 0.609 3.408; O -0.600 2.510 3.055; C 0.067 0.483 4.793; C 1.236 1.295 5.357; O -0.575 -0.244 5.866; P 0.654 -0.815 3.547; O -0.339 -0.801 2.362; O 0.610 -2.105 4.351; O 2.060 -0.426 3.067; H 1.992 0.621 5.790; H 0.880 1.970 6.151; H 1.719 1.899 4.578; O -2.358 -1.132 0.115; O 1.735 1.668 -1.146; O 0.321 -1.996 -1.640; O 2.345 -1.125 0.507; O -1.259 0.661 -2.233; O -1.421 2.119 0.535; O 1.562 1.782 1.578; H -2.830 -1.476 -0.658; H -2.385 2.063 0.461; H 1.424 2.414 -1.680; H -0.276 -2.165 -2.386; H 0.841 2.161 2.138; H -1.647 1.549 -2.276; H 2.367 -0.984 1.494; H -0.302 -1.176 5.740; H -1.731 -0.036 2.860; H -2.519 -1.778 0.819; H -0.830 0.538 -3.094; H 1.928 1.061 2.150; H -1.240 2.344 1.487; H 1.912 2.036 -0.254; H 1.197 -2.272 -1.950; H 2.435 -2.080 0.380", "its_clusters_with_outer_waters": [{"hydrogen_bonds_given_to_the_outer_waters": 6, "hydrogen_bonds_taken_from_them": 10, "ωB97M-V_charge_on_them_e": -0.26, "B3LYP-D4_bonds_to_the_centre_Å": {"phosphoryl O of C₂H₅O₇P₂": [2.559], "H₂O": [2.619, 2.625, 2.668, 2.677, 2.706, 2.709, 2.71]}, "ωB97M-V_chemical_potential_less_that_with_no_outer_waters_kJ_per_mol": -11.7}], "the_first_cluster's_B3LYP-D4_atoms_Å": "Sr 0.000 0.000 0.000; O -2.161 2.566 5.232; P -1.438 1.824 4.145; O -2.507 0.880 3.406; O -0.731 2.678 3.100; C -0.223 0.638 4.873; C 0.925 1.400 5.542; O -0.957 -0.112 5.863; P 0.418 -0.599 3.614; O -0.564 -0.610 2.420; O 0.425 -1.924 4.367; O 1.818 -0.160 3.163; H 1.641 0.692 5.985; H 0.532 2.044 6.343; H 1.463 2.028 4.819; O -2.302 -1.192 -0.373; O 2.096 0.876 -1.316; O 0.513 -1.871 -1.844; O 1.971 -1.647 0.862; O -1.027 1.005 -2.293; O -1.546 2.102 0.557; O 1.357 1.845 1.449; H -2.597 -1.099 -1.292; H -2.491 1.812 0.527; H 2.269 0.486 -2.185; H 0.173 -1.734 -2.741; H 0.676 2.275 2.010; H -0.905 1.983 -2.255; H 2.195 -1.114 1.661; H -0.644 -1.035 5.786; H -1.992 0.232 2.849; H -2.410 -2.154 -0.165; H -0.588 0.719 -3.109; H 1.738 1.186 2.081; H -1.366 2.385 1.486; H 2.106 1.855 -1.458; H 1.495 -1.964 -1.936; H 1.632 -2.486 1.258; O -2.462 -2.650 2.765; H -2.482 -3.139 1.919; H -1.772 -1.962 2.632; O 0.733 4.842 3.841; H 0.205 4.061 3.535; H 0.498 5.556 3.230; O -0.787 3.621 -1.509; H -1.132 3.220 -0.667; H -1.386 4.347 -1.738; O -2.454 -3.843 0.217; H -3.175 -4.342 -0.194; H -1.613 -4.162 -0.206; O -0.895 4.839 6.173; H -1.383 4.027 5.898; H -0.270 4.973 5.429; O -4.022 0.965 0.273; H -3.570 0.097 0.311; H -4.099 1.113 -0.698; O -0.070 -4.409 -0.906; H 0.138 -3.521 -1.284; H -0.092 -5.009 -1.666; O 3.201 -2.182 -1.505; H 2.946 -1.955 -0.577; H 3.749 -1.440 -1.803; O 0.981 -3.756 2.382; H 0.788 -3.179 3.165; H 1.696 -4.342 2.671; O 1.953 3.595 -1.561; H 2.257 3.954 -2.408; H 0.973 3.714 -1.567; O 3.919 -1.377 4.350; H 3.136 -0.930 3.934; H 3.577 -2.236 4.638; O -3.812 1.213 -2.493; H -4.194 0.451 -2.955; H -2.840 1.054 -2.496"}, {"species": "[Sr(C₂H₄O₇P₂)(H₂O)₅]²⁻", "spin": "singlet", "coordination_number": 8, "shape": "distorted square antiprismatic", "bonds_to_the_centre": [{"donor": "phosphoryl O of C₂H₄O₇P₂", "B3LYP-D4_lengths_Å": [2.467, 2.579], "ωB97M-V_bond_orders": [0.07, 0.05]}, {"donor": "alcohol OH of C₂H₄O₇P₂", "B3LYP-D4_lengths_Å": [2.717], "ωB97M-V_bond_orders": [0.04]}, {"donor": "H₂O", "B3LYP-D4_lengths_Å": [2.614, 2.624, 2.627, 2.662, 2.742], "ωB97M-V_bond_orders": [0.05, 0.05, 0.05, 0.05, 0.04]}], "ωB97M-V_charges_e": {"Sr": 1.77, "C₂H₄O₇P₂": -3.72, "H₂O, on average": -0.01}, "the_ligands'_movable_protons_are_on": {"alcohol O, bound to the centre": 1}, "most_positive_proton": {"on": "O", "ωB97M-V_charge_e": 0.424, "B3LYP-D4_bond_length_Å": 0.97}, "ωB97M-V_levels_eV": {"highest filled": -8.845, "lowest empty": 0.52}, "ωB97M-V_dipole_D": 40.17, "ωB97M-V_SMD_solvation_energy_kJ_per_mol": -1210.9, "B3LYP-D4_zero_point_energy_kJ_per_mol": 531.4, "symmetry_number": 0.5, "searched": {"relaxations by the learned potential": 924, "constitutions ranked by DFT": 86, "forms that DFT began to relax": 19}, "other_forms": [{"form": "[Sr(C₂H₄O₇P₂)(H₂O)₃]²⁻", "spin": "singlet", "shape": "octahedral", "donors": {"phosphoryl O of C₂H₄O₇P₂": 3, "H₂O": 3}, "the_ligands'_movable_protons_are_on": {"alcohol O": 1}, "free_energy_above_it_with_no_outer_waters_kJ_per_mol": {"ωB97M-V": 12.6, "PBE0-D3(BJ)": 4.4, "r²SCAN-D4": 11.1, "LC-ωPBE-D3(BJ)": 5.1}}, {"form": "[Sr(C₂H₅O₇P₂)(OH)(H₂O)₆]²⁻", "spin": "singlet", "shape": "square antiprismatic", "donors": {"phosphoryl O of C₂H₅O₇P₂": 1, "OH": 1, "H₂O": 6}, "the_ligands'_movable_protons_are_on": {"alcohol O": 1, "phosphoryl O": 1}, "free_energy_above_it_with_no_outer_waters_kJ_per_mol": {"ωB97M-V": 46.7, "PBE0-D3(BJ)": 33.0, "r²SCAN-D4": 28.0, "LC-ωPBE-D3(BJ)": 49.4}}], "B3LYP-D4_harmonic_wavenumbers_cm⁻¹": "22 33 37 50 54 59 69 72 75 84 88 96 104 107 127 135 143 167 174 188 191 199 202 214 221 223 226 228 233 249 263 274 298 306 314 315 319 342 351 352 393 404 448 457 478 503 532 541 544 576 634 756 784 877 930 963 971 1014 1037 1066 1071 1087 1096 1132 1292 1371 1434 1440 1574 1574 1574 1574 1605 3027 3057 3106 3129 3392 3714 3766 3767 3769 3820 3822 3844 3846 3848", "B3LYP-D4_atoms_Å": "Sr 0.000 0.000 0.000; O -0.608 0.280 2.374; P -0.985 -0.904 3.289; O -2.418 -0.773 3.806; O 0.039 -1.150 4.392; C -0.958 -2.414 2.176; C -1.748 -3.571 2.788; O -1.614 -1.973 0.942; P 0.742 -2.986 1.650; O 1.496 -1.716 1.211; O 0.455 -3.859 0.409; O 1.406 -3.738 2.789; H -2.801 -3.285 2.926; H -1.335 -3.850 3.768; H -1.712 -4.460 2.137; O -0.341 2.598 0.126; O 0.330 -2.105 -1.596; O -2.306 0.168 -1.221; O 2.468 0.714 0.958; O 0.975 0.997 -2.226; H -1.590 -2.725 0.327; H -0.802 2.964 0.897; H -0.619 3.152 -0.620; H -0.377 -2.356 -2.208; H 0.378 -2.848 -0.921; H -3.076 -0.208 -0.765; H -2.630 0.984 -1.630; H 2.445 1.285 1.740; H 2.357 -0.207 1.300; H 1.568 1.765 -2.237; H 1.343 0.389 -2.886", "its_clusters_with_outer_waters": [{"hydrogen_bonds_given_to_the_outer_waters": 5, "hydrogen_bonds_taken_from_them": 14, "ωB97M-V_charge_on_them_e": -0.65, "B3LYP-D4_bonds_to_the_centre_Å": {"phosphoryl O of C₂H₄O₇P₂": [2.598, 2.611], "alcohol OH of C₂H₄O₇P₂": [2.628], "H₂O": [2.581, 2.634, 2.664, 2.676, 2.781]}, "ωB97M-V_chemical_potential_less_that_with_no_outer_waters_kJ_per_mol": -70.0}], "the_first_cluster's_B3LYP-D4_atoms_Å": "Sr 0.000 0.000 0.000; O -0.564 0.659 2.462; P -0.736 -0.422 3.550; O -2.171 -0.447 4.082; O 0.301 -0.283 4.659; C -0.481 -2.048 2.660; C -1.074 -3.208 3.461; O -1.205 -1.861 1.411; P 1.288 -2.412 2.187; O 1.794 -1.118 1.510; O 1.201 -3.541 1.124; O 2.093 -2.840 3.395; H -2.161 -3.085 3.557; H -0.638 -3.244 4.468; H -0.875 -4.171 2.969; O -2.049 1.763 0.654; O 0.973 -2.152 -1.232; O -2.068 -0.668 -1.562; O 1.423 2.150 0.112; O 0.609 0.779 -2.441; H -1.359 -2.738 0.987; H -1.665 1.517 1.541; H -2.046 2.731 0.607; H 0.297 -2.587 -1.790; H 1.098 -2.760 -0.461; H -2.905 -0.507 -1.057; H -2.136 -0.102 -2.347; H 1.490 2.445 1.052; H 2.347 2.009 -0.205; H 1.423 1.298 -2.538; H 0.662 0.104 -3.135; O 3.931 1.503 -0.818; H 3.858 0.516 -0.754; H 4.059 1.689 -1.760; O 1.477 -2.335 5.996; H 0.950 -1.554 5.703; H 1.778 -2.658 5.113; O -4.403 -1.134 2.694; H -3.565 -0.885 3.160; H -4.313 -0.747 1.800; O 3.749 -4.077 0.138; H 3.967 -3.165 -0.128; H 2.841 -3.975 0.507; O -1.260 -4.349 0.199; H -0.320 -4.215 0.460; H -1.308 -4.071 -0.741; O 2.745 0.439 3.631; H 1.925 0.205 4.134; H 2.589 -0.058 2.796; O -4.077 0.052 0.118; H -3.487 0.811 0.351; H -4.886 0.445 -0.242; O -1.370 -3.188 -2.344; H -1.770 -2.306 -2.147; H -1.713 -3.463 -3.206; O 1.379 -6.089 2.096; H 0.770 -6.594 1.537; H 1.307 -5.160 1.762; O -2.799 -1.749 6.334; H -2.787 -1.078 7.032; H -2.537 -1.257 5.508; O 1.245 2.644 2.811; H 1.960 2.055 3.142; H 0.489 2.003 2.759; O 3.593 -1.192 -0.478; H 3.013 -1.181 0.334; H 2.967 -1.481 -1.166"}], "run_times": ["a search by a learned potential (OrbMol-v2, with a cheap continuum), with single points and forces by B3LYP-D4 in C-PCM water in PySCF, 3 runs (37 to 38 atoms): 1,160 to 2,157 s each on 16 vCPUs (AMD EPYC, Intel Xeon).", "relaxation of the likeliest forms by B3LYP-D4 in C-PCM water, in PySCF, 5 runs (25 to 38 atoms): 345 to 3,100 s each on 16 vCPUs (AMD EPYC, Intel Xeon).", "a search by a learned potential (OrbMol-v2, with a cheap continuum), with single points by B3LYP-D4 in C-PCM water in PySCF (3 atoms): 18 s on 8 vCPUs (AMD EPYC).", "relaxation of the likeliest forms by B3LYP-D4 in C-PCM water, in PySCF (3 atoms): 17 s on 4 vCPUs (AMD EPYC).", "vibrations by B3LYP-D4 in C-PCM water, in PySCF (3 atoms): 5 s on 4 vCPUs (AMD EPYC).", "def2-TZVPD single points in PySCF, in four functionals in SMD water, and in ωB97M-V also in C-PCM and a vacuum (3 atoms): 11 s on 4 vCPUs (AMD EPYC).", "def2-TZVPD single points in PySCF, in four functionals in SMD water, and in ωB97M-V also in C-PCM and a vacuum, 3 runs (37 to 38 atoms): 1,117 to 1,385 s each on 16 vCPUs (AMD EPYC).", "vibrations by B3LYP-D4 in C-PCM water, in PySCF, 5 runs (31 to 38 atoms): 1,178 to 1,949 s each on 32 vCPUs (AMD EPYC, Intel Xeon).", "a search of outer waters by a learned potential (OrbMol-v2, with a cheap continuum), 2 runs (67 to 74 atoms): 1,911 to 2,013 s each on 32 vCPUs (AMD EPYC).", "relaxation with outer waters by B3LYP-D4 in C-PCM water, in PySCF, 2 runs (67 to 74 atoms): 2,146 to 2,976 s each on 32 vCPUs (AMD EPYC, Intel Xeon).", "vibrations with outer waters by B3LYP-D4 in C-PCM water, in PySCF, 12 runs (67 to 74 atoms): 3,009 to 8,643 s each on 32 vCPUs (AMD EPYC, Intel Xeon).", "def2-TZVPD single points in PySCF, in three functionals in SMD water, 2 runs (67 to 74 atoms): 1,096 to 1,268 s each on 60 vCPUs (AMD EPYC, Intel Xeon).", "a search by a learned potential (OrbMol-v2, with a cheap continuum), with single points by B3LYP-D4 in C-PCM water in PySCF (37 atoms): 965 s on 16 vCPUs (AMD EPYC).", "def2-TZVPD single points in PySCF, in four functionals in SMD water, and in ωB97M-V also in C-PCM and a vacuum, 6 runs (25 to 34 atoms): 748 to 1,773 s each on 8 vCPUs (AMD EPYC).", "vibrations by B3LYP-D4 in C-PCM water, in PySCF (25 atoms): 847 s on 16 vCPUs (AMD EPYC)."]}